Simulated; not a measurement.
{"formula": "Pb2ZnCl6", "space_group": "C2/c", "property": "relaxed structure and formation energy", "method": {"name": "r²SCAN+rVV10", "program": "dft"}, "notes": ["DFT took every step of the relaxation. No distortion of lower symmetry was looked for, except any that an order of spins or orbitals brings, so the crystal may be unstable against one.", "The values with spin–orbit coupling rest on a further run, with no atom moved. All the others leave it out. In our tests on four compounds of Pb, formation energies lay 0.12 eV per atom below measured enthalpies on average without the coupling, and 0.03 below with it.", "The hull is built from a list of measured and predicted phases of these elements, in the same method. Most of those were relaxed by a learned potential and then loosely by DFT, which in a few left the potential's cell as it was.", "Without spin–orbit coupling, which lowers free atoms of Tl, Pb, Bi and Po, the cohesive energy is too high.", "A label such as Cl1 counts that element's sites, in the structure's order.", "The formation energy is relative to fcc Pb, hcp Zn and Cl₂ molecules.", "Our list of phases has no other structure of this formula, so none was compared.", "Without spin–orbit coupling, the gap in r²SCAN+rVV10 of a halide of Tl or Pb is typically about 10% too narrow.", "With spin–orbit coupling a gap in r²SCAN+rVV10 is usually too narrow, so it needn't be nearer the real one than the gap without."], "caution": "Some of these results are doubtful; see the notes after them.", "values": {"formation_energy_eV_per_atom": -1.401, "energy_above_hull_meV_per_atom": 49, "cohesive_energy_eV_per_atom": 3.15, "band_gap_eV": 3.74, "gap_is_direct": false, "least_direct_gap_eV": 3.9, "density_g_per_cm3": 4.81, "volume_Å3_per_atom": 26.58, "magnetic_order": "none", "formation_energy_with_spin_orbit_eV_per_atom": -1.33, "band_gap_with_spin_orbit_eV": 3.21, "least_direct_gap_with_spin_orbit_eV": 3.36, "dimensions_of_bonding": 3, "is_polar": false, "nearest_neighbours_Å": {"Zn–Cl": 2.24, "Pb–Cl": 2.83}, "neighbours": {"Pb": "7 Cl at 2.83 to 3.07 Å [1 more Cl at 3.49 Å]", "Zn": "4 Cl (2 at 2.24 and 2 at 2.33 Å) [ZnCl₄, with angles of 100, 103, 119 and 134°]", "Cl1": "1 Zn at 2.24 Å and 1 Pb at 2.90 Å (Zn–Cl–Pb 96°)", "Cl2": "4 Pb (1 at 2.96, 1 at 2.99 and 2 at 3.07 Å)", "Cl3": "1 Zn at 2.33 Å and 2 Pb at 2.83 and 3.05 Å"}, "shortest_distances_of_other_pairs_Å": {"Pb–Zn": 3.83}, "lowest_mixture_of_other_formulas": [{"formula": "PbCl2", "space_group": "Pnma", "share_of_atoms": 0.667, "formation_energy_eV_per_atom": -1.464, "structure_is_from": "the Materials Project"}, {"formula": "ZnCl2", "space_group": "P4_2/nmc", "share_of_atoms": 0.333, "formation_energy_eV_per_atom": -1.424, "structure_is_from": "the Materials Project"}], "energy_above_that_mixture_meV_per_atom": 49}, "structure": {"cell": {"a": 11.671, "b": 14.425, "c": 5.805, "beta": 101.75}, "sites": [["Pb", "8f", 0.1664, 0.1057, 0.0502], ["Zn", "4e", 0, 0.6204, 0.25], ["Cl", "8f", 0.1371, 0.44, 0.5755], ["Cl", "8f", 0.0945, 0.0996, 0.5306], ["Cl", "8f", 0.1177, 0.2981, 0.0552]], "relaxed_in": "r²SCAN+rVV10", "before_relaxation": {"source": "a calculated one from the Alexandria database", "space_group": "C2/c", "cell": {"a": 12.748, "b": 17.361, "c": 5.793, "beta": 114.98}, "sites": [["Pb", "8f", 0.1529, 0.1033, 0.1278], ["Zn", "4e", 0, 0.6689, 0.25], ["Cl", "8f", 0.1108, 0.4097, 0.6224], ["Cl", "8f", 0.1196, 0.0764, 0.6035], ["Cl", "8f", 0.1223, 0.2626, 0.0991]]}}, "notes_on_the_results": {"notes": ["The crystal's relaxation moved far from the starting structure.", "Through its 7 Cl, Pb shares edges with 6 Pb and 1 Zn, and corners with 2 Pb and 1 Zn. Through its 4 Cl, Zn shares edges with 2 Pb, and corners with 2 Pb.", "No moments survive from a start with parallel spins.", "The band gap is indirect, from the zone-boundary point k = (0, 1, 0) to a point near k = (0.47, 0.63, −0.43). The least direct gap lies at a point near k = (0.51, 0.68, −0.45). Here k is in the reciprocal axes of the conventional cell."], "on_the_method": {"known_error": "On compounds with a large volume per atom in our tests, it missed measured formation enthalpies by 0.06 eV per atom and volumes by 1.7% on average. Its competing phases and elements may have used any of our builds. Put on one zero, their energies agreed within 0.13 meV per atom in nine of ten, but about one magnetic run in fifty ended in another state."}}, "run_times": {"relaxation_and_ground_state": ["The learned potential PET-MAD, first guess at the structure, which DFT may not use (18 atoms): 16 s on 4 vCPUs (AMD EPYC).", "r²SCAN+rVV10 single point, 2 runs (18 atoms, 24 k-points, spin-polarised): 7 to 20 s each on 16 vCPUs.", "r²SCAN+rVV10 single point (18 atoms, 16 k-points): 14 s on 4 vCPUs (Intel Xeon).", "r²SCAN+rVV10 relaxation, 6 runs (18 atoms): from 10 s (16 k-points, 5 steps) to 20 s (96 k-points, 2 steps) on 16 vCPUs, summing to 92 s.", "r²SCAN+rVV10 single point with band energies, 4 runs (18 atoms, 24 k-points): from 7 s (bands at 15 k-points) to 19 s (bands at 66 k-points) on 16 vCPUs (Intel Xeon), summing to 51 s.", "r²SCAN+rVV10+SOC single point with band energies, 2 runs (18 atoms, 16 k-points): 30 s (with a search for the band edges over many further k-points) and 37 s (bands at 14 k-points) on 16 vCPUs (Intel Xeon).", "Together these used 65 vCPU-minutes."]}}